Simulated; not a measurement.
{"formula": "NpSnBr6", "space_group": "P-31c", "property": "orbital make-up of the electronic states", "method": {"name": "r²SCAN+U (U = 1 eV on Np), with Löwdin's projections of the states", "program": "dft", "known_error": "We haven't tested it with a U on an f shell, and without a U another choice of orbitals often changes a share by 10 to 60% of itself, and typically moves a centre by 0.1 eV, or by 0.3 for an early metal's d and 0.7 for a metal's p."}, "notes": ["The DFT code projects the states on free atoms' orbitals, made orthogonal by Löwdin's method, and our own script averages over energy, so counts and shares are approximate.", "A shell's centre is the mean energy of the middle 80% of its filled states, over all its element's atoms, and its marks are the means around their 10% and 90% points. Its count includes its share of the bonds, so a formally empty shell has one too.", "Energies are from the valence-band top, and states are counted down to −12 eV, or −17 for Np 6d, Sn 5s, Sn 5p and Br 4p. A shell may have gaps between its marks, so its centre is a mean and needn't be a level. Weight in a distant band can pull a mark far out, and the centre too.", "The U lowers the filled states of the shell that it acts on and raises the empty ones, so these figures depend on its size.", "In reality the 5f states of Np are much changed by spin–orbit coupling and by correlation, which are left out, so their figures are only a rough guide.", "The shares of the highest filled and the lowest empty state are means over any states that are degenerate with them. Those within 0.3 eV can differ, since a flatter band nearby can outweigh that state.", "The rest of the states lies in shells that aren't named, such as most elements' outer s, or in no orbital, as between the atoms. Most metals' empty p shells aren't projected on, so their neighbours' counts and shares take in part of that weight.", "The d shell of Np is wide enough to take in part of the neighbours' states, so its weight in the filled states can be too high.", "These states are calculated without spin–orbit coupling, which would split Br 4p and Sn 5p.", "The remaining notes are on the crystal's structure and ground state.", "The ground state's moments on neptunium are the spins alone, without the orbital moments that spin–orbit coupling brings. The real moments on neptunium, and their order, may be quite different, or they may vanish.", "r²SCAN+U can choose the wrong magnetic order, or give one to a crystal that really has none."], "caution": "The crystal's structure or ground state is in some doubt; see the notes after the results.", "values": {"filled_shells": {"Np 6d": {"electrons_per_atom": 2.2, "centre_eV": null, "lower_mark_eV": null, "upper_mark_eV": -1.8}, "Np 5f": {"electrons_per_atom": 3.8, "centre_eV": -1.86, "lower_mark_eV": -2.5, "upper_mark_eV": -1.0}, "Sn 5s": {"electrons_per_atom": 1.9, "centre_eV": -5.14, "lower_mark_eV": -7.1, "upper_mark_eV": -0.4}, "Sn 5p": {"electrons_per_atom": 1.4, "centre_eV": null, "lower_mark_eV": null, "upper_mark_eV": -2.1}, "Br 4p": {"electrons_per_atom": 5.3, "centre_eV": -2.18, "lower_mark_eV": -3.6, "upper_mark_eV": -1.1}}, "shares_within_0.3_eV_of_the_valence_band_top_percent": {"Br 4p": 63, "Sn 5s": 23, "Np 5f": 10, "Np 6d": 2, "the rest": 2}, "shares_within_0.3_eV_of_the_conduction_band_bottom_percent": {"Np 5f": 82, "Br 4p": 15, "Sn 5p": 1, "Sn 5s": 1, "the rest": 1}, "shares_of_the_highest_filled_state_percent": {"Br 4p": 66, "Sn 5s": 26, "Np 5f": 7, "the rest": 1}, "shares_of_the_lowest_empty_state_percent": {"Np 5f": 85, "Br 4p": 10, "Sn 5p": 4, "the rest": 2}, "other_spins_edge_below_the_valence_band_top_eV": 0.13, "other_spins_edge_above_the_conduction_band_bottom_eV": 0.93, "top_and_bottom_have_opposite_spins": true}, "structure": {"cell": {"a": 7.048, "c": 13.082}, "sites": [["Np", "2c", "1/3", "2/3", 0.25], ["Sn", "2b", 0, 0, 0], ["Br", "12i", 0.004, 0.3496, 0.1285]], "relaxed_in": "r²SCAN+U (U = 1 eV on Np)", "starting_structure": "a calculated one, made by putting other elements into a structure from the Materials Project or the Crystallography Open Database and relaxing it with the learned potential PET-OMat"}, "ground_state": {"method": "r²SCAN+U", "program": "dft", "energy_above_hull_meV_per_atom": 76, "magnetic_order": "ferromagnetic", "kind_of_order_is_decided_in_this_method": false}, "notes_on_the_results": {"notes": ["Part of Np 6d lies far down, among the s bands, which pull its lower mark down to −14.5 eV, and can pull its centre too, which comes out at −4.45 eV, so neither is given as a value.", "Part of Sn 5p lies far down, among the s bands, which pull its lower mark down to −14.1 eV, and can pull its centre too, which comes out at −4.37 eV, so neither is given as a value.", "The remaining notes are on the crystal's structure and ground state.", "The magnetic order is undecided, since the lowest states are too close to rank with confidence. The spins lie 7.0 Å or more apart and hardly couple, so they would be paramagnetic at all but the lowest temperatures.", "The gap depends on the order: in r²SCAN+U and on the same k-points, another state, with opposed spins and no net moment, has a gap that is 0.13 eV wider.", "The electrons with a U may settle in several states, and this is the lowest that a search found in this cell."]}, "run_times": {"this_property": ["r²SCAN+U single point with density of states (16 atoms, 48 k-points, 405-point k-mesh for the density of states, spin-polarised): 91 s on 16 vCPUs (Intel Xeon)."]}}